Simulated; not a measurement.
{"subject": "Diffusion of one Cu adatom on Ru(0001) with Sb in a quarter of its top layer", "series": ["Adatoms on Ru(0001) with Sb in a quarter of its top layer, in which the adatom changes", "Cu adatoms on Ru(0001), with a solute in a quarter of its top layer, in which the solute changes"], "substrate": "The cell has Ru₆₀Sb₄ and one adatom, in 10.76 × 10.76 Å at 60°, and is 21.9 Å high. It was cut from the hcp crystal (a = 2.691 Å in PBEsol, and r²SCAN+rVV10's c/a of 1.577), with close-packed rows along x, and its lowest 32 atoms are held. The added element's arrangement is a chosen model, p(2×2), and wasn't compared with others, such as mixed, clustered or misfitted ones. The clean slab was relaxed in each semilocal method, also from one random shake, which found nothing lower by over 0.02 eV. No other reconstruction was tried, whatever the real face does.", "method": {"PBEsol": "Plane-wave PAW in the DFT code, with a cutoff of 420 eV (the middle of a smooth one), 3 × 3 k-points centred on Γ, Gaussian smearing of 0.15 eV extrapolated to zero, and a dipole correction. Sites and saddles were run without spin, unless a test of each found a lower magnetic state. Each site and saddle is converged to 0.03 eV/Å on DFT's own forces, and each saddle's DFT curvature along its path is negative or nearly zero, unless a doubt says otherwise. Forces had an SCF tolerance of 1e-6 eV an atom, which is looser than the default. Each energy had the default, and the program's search for lower electronic states. In a magnetic slab that search keeps the order of the slab's moments.", "r²SCAN+rVV10": "Converged in the same way at its own lattice constant (+0.2%), with a cutoff of 450 eV. PBEsol's points didn't give its barriers, so it had a search of its own, from those paths.", "RPBE": "Converged in the same way at its own lattice constant (+1.6%), with a cutoff of 420 eV. Its points began at PBEsol's, and it had no search of its own for other sites or paths.", "search": "The learned potential PET-MAD-S v1.6.0 and then PET-OMAD-S v1.0.0, corrected to this case's 31 PBEsol points, proposed the structures. From 9 unlike places it found 2 sites and traced 1 path between sites, and 5 exchanges with one surface atom, of which DFT followed the lowest if it came within about 0.6 eV of the hops. Every energy here is DFT's, but which sites a saddle joins, and the stability of each point in other directions, rest on that corrected potential.", "left_out": "The energies have no zero-point or thermal part, and no spin–orbit coupling. The cell is neutral, and the surface has no defects but those named."}, "known_errors": ["No measurement on a strained, capped, alloyed or partly covered metal was compared. Against 87 measured barriers on flat faces, mostly of metals, r²SCAN+rVV10's median error is 26% (0.08 eV), more often too high than too low, which misses our mark of 20%. Between cases that share an adatom or a substrate and differ by over 0.1 eV, it has the right order in 169 of 186 pairs, with a mean error of 47% of the mean difference. The measurements have errors too, and those of different laboratories sometimes differ severalfold. On the 67 that all three have, the median errors are 25% in r²SCAN+rVV10, 26% in PBEsol and 19% in RPBE.", "Against 26 measured adsorption energies of metal atoms, nearly all on metals, r²SCAN+rVV10's median error is 26% (0.53 eV; always guessing the measured median gives 15%), and it binds too strongly in 21. That misses our mark of 10%.", "A harder search from other starts, begun on another potential, was made for 24 random cases of this sort. It changed none of 31 barriers by over 0.03 eV, and 2 more had a value in only one of the searches. Rearranged structures are only met by chance, and it met one over 0.1 eV below the usual search's lowest in 1 of those cases. In one its lowest site was 1.6 eV (20%) higher.", "In 15 random cases on flat metals, two more layers with a finer k-mesh and more vacuum changed barriers by a mean of 0.01 eV (2% of their mean size) and at most 0.03 eV, and adsorption energies by a mean of 0.04 eV (1% or less of their mean size) and at most 0.14 eV. In 1 case the larger cell gave no barrier. In one more the two cells' lowest sites were unlike structures, 2.8 eV apart.", "In 11 random cases on flat metals, a wider cell changed barriers by a mean of 0.01 eV (3% of their mean size) and at most 0.07 eV, and adsorption energies by a mean of 0.04 eV (1% of their mean size) and at most 0.11 eV. In one more the two cells' lowest sites were unlike structures, 1.1 eV apart."], "meanings": "An adsorption energy is from the clean slab and the free atom, and is negative where the atom binds. A barrier for hopping is the highest saddle on the lowest route that was found from the adatom's lowest site to a copy of it, less that site's energy. A structure counts as rearranged, and not as a site, if an atom of the slab has left its place, or if the adatom lies over 2 Å below where it would touch the slab from above (by covalent radii). In an exchange the adatom takes a surface atom's place, and that atom becomes the adatom. Its barrier also counts from the lowest site.", "doubts": ["Some of these results are doubtful; see the notes after them."], "energies_eV": {"barrier for hopping, in the easiest direction": {"PBEsol": 0.58, "r²SCAN+rVV10": 0.571, "RPBE": 0.493}, "barrier for exchange with a surface atom": {"PBEsol": 1.05, "r²SCAN+rVV10": 0.908, "RPBE": 0.812}, "adsorption energy": {"PBEsol": -3.256, "r²SCAN+rVV10": -3.21, "RPBE": -2.439}}, "agreement_between_methods": ["The barrier for hopping spans 0.087 eV among these 3 methods, or 16% of their mean size.", "The adsorption energy spans 0.817 eV among these 3 methods, or 28% of their mean size.", "Of the easiest hop and exchange, the easiest hop is lower in PBEsol, r²SCAN+rVV10 and RPBE.", "They agree on the sign of each energy that more than one of them gives."], "rates_per_second": {"about": "At 25, 100, 250 and 400 °C, for crossing one copy of that saddle from the site that its barrier counts from, by transition-state theory with no tunnelling or recrossing. Every method takes PBEsol's prefactors, which treat the adatom alone, on a held slab, as a quantum harmonic oscillator. The prefactors haven't been checked against measurements, and an error of 0.1 eV in a barrier changes a rate 49-fold at 25 °C and 5.6-fold at 400 °C.", "hopping, in the easiest direction": {"prefactor": "2.5e12, 2.5e12, 2.5e12, 2.5e12 (from vibrations of 2.6, 2.6 and 5.7 THz at the site, and 2.6 and 5.8 THz across the saddle)", "PBEsol": "4.0e2, 3.7e4, 6.5e6, 1.1e8", "r²SCAN+rVV10": "5.6e2, 4.9e4, 7.9e6, 1.3e8", "RPBE": "1.2e4, 5.5e5, 4.5e7, 5.1e8", "fastest_over_slowest": "30, 15, 6.9, 4.5"}, "exchange with a surface atom": {"prefactor": "2.5e12, 2.5e12, 2.5e12, 2.5e12 (assumed to be that for hopping in the easiest direction, so these rates may be tenfold off or more)", "PBEsol": "4.5e-6, 1.7e-2, 1.9e2, 3.5e4", "r²SCAN+rVV10": "1.1e-3, 1.4e0, 4.5e3, 4.0e5", "RPBE": "4.7e-2, 2.7e1, 3.8e4, 2.1e6", "fastest_over_slowest": "1.1e4, 1.6e3, 2.0e2, 61"}}, "routes_in_PBEsol": {"barrier for hopping, in the easiest direction": "Routes of this height span the whole plane. On the corrected potential one of them has 2 moves, of 3.1 and 3.1 Å, and advances by (-2.7, 4.7) Å.", "barrier for exchange with a surface atom": "On the corrected potential the Sb atom that is pushed out ends 6.0 Å from where the adatom was."}, "sites_and_saddles_in_PBEsol": {"lowest site": {"place": "an hcp hollow (above an atom of the second layer)", "nearest_neighbours_A": "3 Ru at 2.51", "height_over_the_clean_slab's_outermost_atom_A": 1.53, "most_displaced_atom_of_the_slab": "Ru, by 0.03 Å", "adatom's_Bader_charge_e": 0.03, "adatom's_Hirshfeld_moment_muB": 0.0, "change_in_the_work_function_eV": -0.26, "atoms_around_the_adatom_A": "Cu 0.00 0.00 0.00; Ru 0.00 1.57 -1.96; Ru 1.36 -0.79 -1.96; Ru -1.36 -0.79 -1.96; Sb 2.69 1.56 -1.55; Sb 0.00 -3.11 -1.55; Sb -2.70 1.56 -1.55; Ru 0.00 0.00 -4.04"}, "saddle of the hop": {"energy_over_the_lowest_site_eV": 0.58, "place": "0.5 Å from a bridge", "nearest_neighbours_A": "1 Ru at 2.35, 1 Sb at 2.61", "height_over_the_clean_slab's_outermost_atom_A": 1.68, "most_displaced_atom_of_the_slab": "Sb, by 0.13 Å", "adatom's_Bader_charge_e": 0.04, "adatom's_Hirshfeld_moment_muB": 0.0, "change_in_the_work_function_eV": -0.3, "adatom's_rough_share_of_the_motion_along_the_path": 0.98, "atoms_around_the_adatom_A": "Cu 0.00 0.00 0.00; Ru -0.86 0.04 -2.19; Sb 1.97 -0.03 -1.71; Ru 0.48 -2.26 -2.07; Ru 0.55 2.27 -2.09; Ru -2.16 -2.37 -2.13; Sb -3.49 -0.02 -1.67; Ru -2.23 2.38 -2.09"}, "saddle of the exchange": {"energy_over_the_lowest_site_eV": 1.05, "nearest_neighbours_A": "1 Sb at 2.41, 2 Ru at 2.45", "height_over_the_clean_slab's_outermost_atom_A": 1.24, "most_displaced_atom_of_the_slab": "Sb, by 1.92 Å, with its neighbours 1 Cu at 2.41, 2 Ru at 2.57 Å", "adatom's_Bader_charge_e": -0.01, "adatom's_Hirshfeld_moment_muB": 0.0, "change_in_the_work_function_eV": -0.06, "adatom's_rough_share_of_the_motion_along_the_path": 0.61, "atoms_around_the_adatom_A": "Cu 0.00 0.00 0.00; Sb 0.01 -2.40 0.15; Ru -1.27 1.18 -1.73; Ru 1.28 1.17 -1.73; Ru -2.48 -1.04 -1.71; Ru 2.49 -1.04 -1.71; Ru -1.30 -0.32 -3.78; Ru 0.01 3.63 -1.70; Ru 1.31 -0.32 -3.78; Ru -1.44 -3.46 -1.68; Ru 1.46 -3.45 -1.68"}, "end of the exchange": {"nearest_neighbours_A": "4 Ru at 2.60, 2 Ru at 2.62, 2 Ru at 2.69, 1 Ru at 2.70", "height_over_the_clean_slab's_outermost_atom_A": -0.33, "most_displaced_atom_of_the_slab": "Sb, by 3.37 Å, with its neighbours 2 Ru at 2.61, 1 Ru at 2.72 Å", "place": "in the place of the atom that it pushed out", "adatom's_Bader_charge_e": 0.06, "adatom's_Hirshfeld_moment_muB": 0.0, "change_in_the_work_function_eV": 0.1, "atoms_around_the_adatom_A": "Cu 0.00 0.00 0.00; Ru -1.29 2.25 -0.13; Ru 1.30 2.24 -0.13; Ru 1.33 -2.23 -0.10; Ru -1.32 -2.24 -0.10; Ru 2.61 0.01 -0.13; Ru -2.61 0.01 -0.14; Ru -1.32 0.77 -2.21; Ru 1.33 0.77 -2.21; Ru 0.00 -1.53 -2.22; Sb 0.00 -2.88 2.05; Ru 0.00 3.11 -2.19; Ru -2.69 -1.54 -2.22; Ru 2.70 -1.54 -2.22"}, "other site 1": {"energy_over_the_lowest_site_eV": 0.006, "place": "an fcc hollow (above no atom of the second layer)", "nearest_neighbours_A": "3 Ru at 2.53", "height_over_the_clean_slab's_outermost_atom_A": 1.54, "most_displaced_atom_of_the_slab": "Ru, by 0.04 Å", "adatom's_Bader_charge_e": 0.03, "adatom's_Hirshfeld_moment_muB": 0.0, "change_in_the_work_function_eV": -0.27, "atoms_around_the_adatom_A": "Cu 0.00 0.00 0.00; Ru 1.37 0.79 -1.97; Ru -1.37 0.79 -1.97; Ru 0.00 -1.59 -1.97; Sb 2.69 -1.55 -1.56; Sb -2.70 -1.55 -1.56; Sb 0.00 3.12 -1.56"}}, "in_the_other_searches": {"r²SCAN+rVV10": {"lowest site": {"place": "an fcc hollow (above no atom of the second layer)", "nearest_neighbours_A": "3 Ru at 2.53", "size_of_the_adatom's_moment_muB": 0.02}, "saddle of the easiest hop": {"place": "0.5 Å from a bridge", "nearest_neighbours_A": "1 Ru at 2.36, 1 Sb at 2.61", "size_of_the_adatom's_moment_muB": 0.01}}}, "clean_surface": {"work_function_eV": {"PBEsol": 4.6, "r²SCAN+rVV10": 4.6, "RPBE": 4.33}, "top_layer's_d_band_centre_from_the_Fermi_level_eV": {"PBEsol": {"Ru": -1.45}}, "largest_Hirshfeld_moment_of_an_atom_muB": {"PBEsol": 0.0, "r²SCAN+rVV10": 0.49, "RPBE": 0.0}}, "free_atom": {"moment_muB": {"PBEsol": 1.0, "r²SCAN+rVV10": 1.0, "RPBE": 1.0}}, "notes_on_the_results": {"doubts": ["The clean slab is magnetic in r²SCAN+rVV10 (up to 0.49 μB on an atom), but not in PBEsol and RPBE. That magnetism may be an error of the functional, which its values then carry."]}, "run_times": ["r²SCAN+rVV10 relaxation of a bulk metal in the DFT code (2 atoms): 12 s on 8 vCPUs (AMD EPYC).", "r²SCAN+rVV10 relaxation of a clean slab (64 atoms): 920 s on 16 vCPUs (AMD EPYC).", "PBEsol relaxation of a bulk metal in the DFT code (2 atoms): 8 s on 8 vCPUs (AMD EPYC).", "PBEsol relaxation of a clean slab, 2 runs (64 atoms): 103 to 359 s each on 16 vCPUs (AMD EPYC).", "search for sites and paths on the learned potential PET-MAD-S v1.6.0 (65 atoms): 410 s on 8 vCPUs (AMD EPYC).", "PBEsol single points that steer the search in the DFT code, 4 runs (65 atoms): 61 to 316 s each on 16 vCPUs (AMD EPYC, Intel Xeon).", "search for sites and paths on the learned potential PET-OMAD-S v1.0.0, corrected to the DFT points so far, 7 runs (65 atoms): 174 to 418 s each on 8 vCPUs (AMD EPYC).", "PBEsol points that settle a minimum, and its search for lower states, in the DFT code, 3 runs (65 atoms): 210 to 501 s each on 16 vCPUs (AMD EPYC, Intel Xeon, Intel Xeon 6975P-C).", "PBEsol points that settle a saddle, and its search for lower states, in the DFT code, 3 runs (65 atoms): 228 to 471 s each on 16 vCPUs (AMD EPYC, AMD EPYC 9755).", "PBEsol single point of a clean slab, with the search for lower states, in the DFT code (64 atoms): 216 s on 16 vCPUs (AMD EPYC).", "PBEsol states of a free atom in the DFT code (1 atoms): 11 s on 8 vCPUs (AMD EPYC).", "PBEsol single points for the adatom's vibrations in the DFT code, 2 runs (65 atoms): 114 to 297 s each on 16 vCPUs (AMD EPYC, AMD EPYC 9755).", "r²SCAN+rVV10 single point of a clean slab, with the search for lower states, in the DFT code (64 atoms): 425 s on 16 vCPUs (AMD EPYC).", "r²SCAN+rVV10 states of a free atom in the DFT code (1 atoms): 31 s on 8 vCPUs (AMD EPYC).", "r²SCAN+rVV10 points that settle a minimum, and its search for lower states, in the DFT code, 3 runs (65 atoms): 422 to 847 s each on 16 vCPUs (AMD EPYC, AMD EPYC 9755, Intel Xeon 6975P-C).", "r²SCAN+rVV10 points that settle a saddle, and its search for lower states, in the DFT code, 2 runs (65 atoms): 772 to 1,447 s each on 16 vCPUs (Intel Xeon).", "r²SCAN+rVV10 single points that steer the search in the DFT code, 6 runs (65 atoms): 118 to 522 s each on 16 vCPUs (AMD EPYC, Intel Xeon, Intel Xeon 6975P-C).", "RPBE relaxation of a bulk metal in the DFT code (2 atoms): 8 s on 8 vCPUs (AMD EPYC).", "RPBE relaxation of a clean slab, 2 runs (64 atoms): 139 to 420 s each on 16 vCPUs (AMD EPYC).", "RPBE single point of a clean slab, with the search for lower states, in the DFT code (64 atoms): 388 s on 16 vCPUs (Intel Xeon).", "RPBE states of a free atom in the DFT code (1 atoms): 11 s on 8 vCPUs (AMD EPYC).", "RPBE points that settle a minimum, and its search for lower states, in the DFT code, 2 runs (65 atoms): 227 to 762 s each on 16 vCPUs (AMD EPYC, Intel Xeon).", "RPBE points that settle a saddle, and its search for lower states, in the DFT code, 2 runs (65 atoms): 353 to 554 s each on 16 vCPUs (AMD EPYC, Intel Xeon)."]}